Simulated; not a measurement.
{"formula": "SrP3", "space_group": "C2/m", "property": "Seebeck coefficient against doping and temperature", "of": {"carriers": "electrons"}, "method": {"name": "Boltzmann equation at a constant relaxation time, on r²SCAN's bands with spin–orbit coupling", "program": "The DFT code and BoltzTraP2 26.3.1", "known_error": "In our tests on six undoped semimetals at 300 K, it had the wrong sign in four, and missed the measured coefficients by 9 to 177 μV/K. In later tests with the DFT code on ScAs and WSi₂, whose bands overlap by over 1 eV, it had the right signs, and missed their small coefficients by up to 7 μV/K. In our tests on 18 doped crystals with gaps under 1 eV in r²SCAN, it missed 76 measured coefficients by 24 μV/K in the median, and nine in ten by under 100."}, "notes": ["BoltzTraP2 interpolated the bands from 553 k-points that symmetry leaves distinct, and misses further points near the edges by about 1 meV.", "Each mass is that of one parabolic band with as many electrons and the same conductivity or Seebeck coefficient. Those are of the electrons alone, and count the undoped crystal's own among them.", "The values without an axis are for grains of all orientations side by side. In so low a symmetry the axes are the conductivity's principal ones, which are found anew at each doping and temperature.", "While one sign of carrier conducts, the coefficient depends on how the relaxation time changes with energy, and not on its length. The second set of values has scattering in proportion to the density of states, which in doped crystals missed measurements by more, nearly always falling short, and sometimes had the wrong sign.", "Doping only moves the Fermi level in the static crystal's bands, which is crude at 10²¹ per cm³. Phonon drag and polarons are left out, and whether the crystal can be so doped or so heated isn't calculated.", "The remaining notes are on the crystal's structure and ground state.", "The measured crystal that matches it was made under high pressure, and may be only metastable at normal pressure."], "caution": "Some of these results are doubtful; see the notes after them.", "structure": {"cell": {"a": 9.199, "b": 7.343, "c": 5.747, "beta": 113.31}, "sites": [["Sr", "4i", 0.1624, 0, 0.3546], ["P", "4i", 0.4874, 0, 0.1884], ["P", "8j", 0.1406, 0.2463, 0.8215]], "relaxed_in": "r²SCAN", "starting_structure": "a measured one from the Crystallography Open Database"}, "values": {"net_doping_per_cm3": [1e+18, 1e+19, 1e+20, 1e+21], "seebeck_coefficient_microvolt_per_K": {"300 K": [13, -78, -60, null], "600 K": [21, -41, -113, null], "900 K": [3, -28, -146, null]}, "seebeck_coefficient_with_scattering_by_density_of_states_microvolt_per_K": {"300 K": [-45, -26, 17, null], "600 K": [-44, -42, -3, null], "900 K": [-36, -36, -19, null]}, "seebeck_coefficient_by_axis_microvolt_per_K": {"best conducting": {"300 K": [66, -37, -52, null], "600 K": [109, 50, -105, null], "900 K": [92, 63, -145, null]}, "second": {"300 K": [-88, -118, -72, null], "600 K": [-71, -137, -128, null], "900 K": [-50, -104, -155, null]}, "third": {"300 K": [-100, -114, -58, null], "600 K": [-132, -118, -107, null], "900 K": [-174, -145, -135, null]}}, "conductivity_over_relaxation_time_1e18_per_ohm_m_s": {"300 K": [0.93, 1.5, 9.0, null], "600 K": [2.3, 2.5, 8.8, null], "900 K": [4.5, 4.6, 8.8, null]}, "conductivity_over_relaxation_time_by_axis_1e18_per_ohm_m_s": {"best conducting": {"300 K": [1.9, 2.2, 11, null], "600 K": [4.0, 3.6, 10, null], "900 K": [7.4, 7.0, 10, null]}, "second": {"300 K": [0.55, 1.4, 8.2, null], "600 K": [1.8, 2.2, 8.8, null], "900 K": [3.5, 3.7, 9.6, null]}, "third": {"300 K": [0.37, 0.91, 7.6, null], "600 K": [1.2, 1.6, 7.2, null], "900 K": [2.7, 3.0, 6.8, null]}}, "undoped_seebeck_coefficient_microvolt_per_K": {"300 K": 36, "600 K": 28, "900 K": 6}, "undoped_seebeck_coefficient_with_scattering_by_density_of_states_microvolt_per_K": {"300 K": -46, "600 K": -44, "900 K": -36}, "undoped_seebeck_coefficient_by_axis_microvolt_per_K": {"best conducting": {"300 K": 84, "600 K": 115, "900 K": 95}, "second": {"300 K": -56, "600 K": -60, "900 K": -44}, "third": {"300 K": -102, "600 K": -136, "900 K": -177}}, "undoped_conductivity_over_relaxation_time_1e18_per_ohm_m_s": {"300 K": 0.94, "600 K": 2.3, "900 K": 4.5}, "undoped_conductivity_over_relaxation_time_by_axis_1e18_per_ohm_m_s": {"best conducting": {"300 K": 2.0, "600 K": 4.1, "900 K": 7.4}, "second": {"300 K": 0.52, "600 K": 1.7, "900 K": 3.5}, "third": {"300 K": 0.34, "600 K": 1.2, "900 K": 2.7}}, "undoped_carriers_of_each_sign_per_cm3": {"300 K": 2.9e+18, "600 K": 1.1e+19, "900 K": 2.6e+19}, "fermi_level_above_the_conduction_band_bottom_eV": {"300 K": [0.03, 0.09, 0.29, null], "600 K": [0.06, 0.09, 0.27, null], "900 K": [0.08, 0.09, 0.23, null]}, "conductivity_mass_in_electron_masses": {"300 K": [0.15, 0.2, 0.31, null], "600 K": [0.23, 0.24, 0.32, null], "900 K": [0.29, 0.3, 0.34, null]}, "seebeck_mass_in_electron_masses": {"300 K": [0.13, 0.16, 0.44, null], "600 K": [0.21, 0.23, 0.46, null], "900 K": [0.35, 0.36, 0.53, null]}, "highest_power_factor_over_relaxation_time_1e10_W_per_m_K2_s": {"300 K": 5.8, "600 K": 22, "900 K": 43}, "doping_at_that_power_factor_per_cm3": {"300 K": 5e+20, "600 K": 6e+20, "900 K": 7e+20}, "seebeck_coefficient_at_that_power_factor_microvolt_per_K": {"300 K": -40, "600 K": -76, "900 K": -102}, "with_a_coefficient_of_at_least_100_microvolt_per_K": {"highest_power_factor_over_relaxation_time_1e10_W_per_m_K2_s": {"600 K": 17}, "doping_at_that_power_factor_per_cm3": {"600 K": 2e+20}, "seebeck_coefficient_at_that_power_factor_microvolt_per_K": {"600 K": -100}}, "gap_of_these_bands_eV": 0.0}, "ground_state": {"method": "r²SCAN", "program": "dft", "energy_above_hull_meV_per_atom": 0, "magnetic_order": "none"}, "notes_on_the_results": {"notes": ["The undoped crystal's own electrons and holes change the coefficient by 10 μV/K or more up to 10¹⁹ per cm³ at 300 K, up to 10¹⁹ at 600 K and up to 10²⁰ at 900 K, and the second set's often at heavier doping and lower temperature too. Those values, of which some even have their sign reversed, hang on the gap, and on giving electrons and holes the same relaxation time. r²SCAN can close a real gap. HSE06 gives these bands a gap of 0.31 eV.", "The bands have next to no gap or overlap, against a gap or overlap of under 0.05 eV without spin–orbit coupling. A narrow gap or an overlap can change much with the method, and these results with it.", "Within 0.3 eV of their bottom, the conduction bands have minima at the zone-boundary point k = (0, 0, 0.5) (one valley) and at a point near k = (0.83, 0, 0.1) (2 valleys, 0.29 eV higher). Here k is in the reciprocal axes of the conventional cell. Valleys with a barrier of under 15 meV between them count as one.", "If the real crystal has a gap, even HSE06 may leave it too narrow or closed, since the structure was relaxed without one, which can move the bonds that set it.", "The undoped values hang on the gap, and the coefficient above all on the assumption that electrons and holes have the same relaxation time. At 300, 600 and 900 K the two sets disagree even in its sign, so the bands alone don't settle it.", "A null Seebeck coefficient at one doping is where the Fermi level would lie over 0.5 eV beyond the gap, which wasn't calculated.", "The highest power factor is sought among the dopings of 10¹⁷ to 10²¹ per cm³ that give the coefficient the carriers' own sign, and leave the Fermi level within 0.5 eV of the gap. At 300, 600 and 900 K it is still rising at one of those limits. At 300 and 600 K its coefficient is under 100 μV/K in size, so the carriers' own conduction of heat would leave a poor thermoelectric.", "The remaining notes are on the crystal's structure and ground state.", "The ground state's bands, in r²SCAN, touch or overlap only slightly, and that functional can close a real gap."]}, "run_times": {"this_property": ["r²SCAN+SOC single point with band energies, 4 runs (8 atoms, 5×5×5 k-mesh): from 17 s (bands at 72 k-points) to 26 s (bands at 215 k-points) on 16 vCPUs (AMD EPYC), summing to 82 s.", "BoltzTraP2, band interpolation and Boltzmann transport (8 atoms, 4 bands, 553 irreducible k-points): 24 s on 4 vCPUs (AMD EPYC).", "BoltzTraP2, band interpolation and search for valleys (8 atoms, 4 bands, 553 irreducible k-points): 20 s on 4 vCPUs (AMD EPYC).", "Together these used 25 vCPU-minutes."]}}